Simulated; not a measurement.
{"formula": "CdCr2Se4", "space_group": "Fd-3m", "property": "the elastic constants, and the bulk, shear and Young's moduli, in a hybrid", "method": {"name": "small strains in a hybrid, starting from the crystal as relaxed in r²SCAN0", "program": "dft", "run_in": "r²SCAN0", "as_run": ["The DFT code strained the relaxed crystal in r²SCAN0. Its stresses aren't corrected for its coarse k-mesh, since r²SCAN may not hold this insulator's state."], "in_general": "The crystal is strained slightly along each independent direction, in the hybrid that relaxed it and its own magnetic order. Each cell's atoms are relaxed on a coarse k-mesh, and r²SCAN's change of stress on a fine one corrects for that, except in a magnetic or correlated insulator, or where a strain nearly closes r²SCAN's gap. The moduli are Hill's means at 0 K. The DFT code relaxes the crystal and each strained cell's atoms, and gives the stresses. Our own scripts combine them and fit the constants."}, "caution": "Some of these results are doubtful; see the notes after them.", "structure": {"origin_choice": 2, "cell": {"a": 10.788}, "sites": [["Cd", "8a", 0.125, 0.125, 0.125], ["Cr", "16d", 0.5, 0.5, 0.5], ["Se", "32e", 0.2643, 0.2643, 0.2643]], "relaxed_in": "r²SCAN0", "starting_structure": "a measured one from the Crystallography Open Database"}, "values": {"bulk_modulus_in_GPa": 77, "shear_modulus_in_GPa": 31, "Young's_modulus_in_GPa": 82}, "notes_on_the_results": {"notes": ["The DFT code strained the relaxed crystal in r²SCAN0. Its stresses aren't corrected for its coarse k-mesh, since r²SCAN may not hold this insulator's state.", "Elastic constants in GPa (atoms relaxed under strains of about 1%): C₁₁ = 104, C₁₂ = 63.7, C₄₄ = 41.7.", "A polycrystal, by Hill's mean: bulk modulus 77.1 GPa, shear modulus 31.1 GPa, Young's modulus 82.3 GPa, Poisson's ratio 0.32."]}, "run_times": {"this_calculation": ["r²SCAN0 relaxation in a fixed cell for the elastic constants, 3 runs (14 atoms, 3×3×3 k-mesh, spin-polarised): from 2.2 min (1 step) to 8.5 min (5 steps) on 16 vCPUs (AMD EPYC), summing to 18 min."]}}